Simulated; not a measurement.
{"formula": "Cs2SnBr6", "space_group": "Fm-3m", "property": "band gap under pressure", "method": {"name": "r²SCAN+rVV10, from cells of slightly less and more volume with the shape and atoms relaxed, at 0 K", "program": "dft", "known_error": "In our tests of r²SCAN on nine mostly stiff crystals without moments, the gap's dE/d ln V was on average 1.0 eV from the measured one and its dE/dP 7 meV per GPa, though a soft crystal's error per GPa can be many times that."}, "notes": ["The slopes leave out spin–orbit coupling, which can change them.", "The remaining notes are on the crystal's structure and ground state.", "The gap of a halide in r²SCAN+rVV10 is typically 25 to 35% too narrow, by our tests."], "structure": {"cell": {"a": 10.778}, "sites": [["Cs", "8c", 0.25, 0.25, 0.25], ["Sn", "4a", 0, 0, 0], ["Br", "24e", 0.2434, 0, 0]], "relaxed_in": "r²SCAN+rVV10", "starting_structure": "a calculated one from the Materials Project"}, "values": {"gap_slope_with_pressure_meV_per_GPa": -145, "gap_slope_with_log_volume_eV": 2.2, "least_direct_gap_slope_with_log_volume_eV": 2.2, "hydrostatic_bulk_modulus_GPa": 15.2}, "measured": ["The measured bulk modulus is 11 ± 1 GPa, by x-ray diffraction under pressure (Yuan et al., Solid State Communications, 2018).", "A bulk modulus that is fitted to volumes under pressure depends on how fast the fit lets it rise with pressure, and can be off by several per cent. At room temperature it also tends to lie below its value at 0 K."], "ground_state": {"method": "r²SCAN+rVV10", "program": "dft", "energy_above_hull_meV_per_atom": 0, "band_gap_eV": 1.66, "band_gap_with_spin_orbit_eV": 1.57, "magnetic_order": "none"}, "notes_on_the_results": {"notes": ["With 2% less and more volume (steps of 0.02 in ln V), and the shape and atoms relaxed, the pressure changes by +0.32 and −0.28 GPa, which is a bulk modulus of 15.2 GPa.", "The r²SCAN+rVV10 gap changes by −44 meV when squeezed and by +44 meV when stretched, so dE/d ln V is 2.20 eV and dE/dP is −145.2 meV per GPa.", "The gap stays direct, so the least direct gap has nearly the same slope."]}, "run_times": {"this_property": ["r²SCAN+rVV10 relaxation in a fixed cell, 3 runs (9 atoms, 5×5×5 k-mesh): from 13 s (2 steps) to 17 s (3 steps) on 4 vCPUs (AMD EPYC), summing to 46 s.", "r²SCAN+rVV10 single point with band energies, 3 runs (9 atoms, 3×3×3 k-mesh, bands at 8 k-points): 7 to 8 s each on 4 vCPUs (AMD EPYC), summing to 22 s.", "Together these used 4.5 vCPU-minutes."]}}